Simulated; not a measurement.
{"series": "Wurtzites with 4 Y on cation sites, in a cell of 48 formula units, as a film at +3% strain", "what_changes": "the host", "about": "These values are gathered from the members' own records, and the series may have further members that aren't given here. A pair of members is compared in the methods that have both. The methods disagree on it if two put it in opposite orders, each by more than any stated margin, and it's otherwise too close to tell if one is within that margin. Signs are counted likewise. A percentage is null where the mean size is within the margin. Agreement between methods doesn't show that they're right.", "quantities": [{"quantity": "the wurtzite phase's gap, in eV", "methods_and_checks": ["DFT, from structures that the learned potential PET-MAD proposed. Each semilocal functional has its own relaxations, and any other method is a single point on those of r²SCAN+rVV10. A film is a bulk cell, strained from its own composition's stress-free wurtzite phase. The gap counts a defect's level. The nearest checks against measurements follow. The HSE06 gap, against AlScN, AlBN, AlYN and ZnMgO films: 12% off on 13 values (mark 10%); the changes are 39% off; 7 of 8 go the right way. This missed our marks."], "members": [{"member": "AlN", "r²SCAN+rVV10": 3.87, "r²SCAN": 3.89, "PBEsol": 3.18, "LDA": 3.42, "HSE06": 4.58}, {"member": "GaN", "r²SCAN+rVV10": 1.91, "r²SCAN": 1.91, "PBEsol": 1.48, "LDA": 1.7, "HSE06": 2.76}, {"member": "Al0.75Sc0.25N", "r²SCAN+rVV10": 3.08, "r²SCAN": 3.14, "PBEsol": 2.54, "LDA": 2.48, "HSE06": 3.91}, {"member": "Al0.67Sc0.33N", "r²SCAN+rVV10": 2.76, "r²SCAN": 2.86, "PBEsol": 2.13, "LDA": 2.0, "HSE06": 3.58}], "agreement": {"margin": 0.03, "all methods": {"on_each_member's_sign": {"agree": 4, "disagree": 0}, "on_each_pair's_order": {"agree": 6, "disagree": 0}}, "r²SCAN against r²SCAN+rVV10": {"on_each_member's_sign": {"agree": 4, "disagree": 0}, "on_each_pair's_order": {"agree": 6, "disagree": 0}, "mean_difference": 0.045, "mean_absolute_difference_as_percent_of_the_mean_size": 1.5, "mean_absolute_difference_in_changes_between_members_as_percent_of_their_mean_size": 5.5}, "PBEsol against r²SCAN+rVV10": {"on_each_member's_sign": {"agree": 4, "disagree": 0}, "on_each_pair's_order": {"agree": 6, "disagree": 0}, "mean_difference": -0.573, "mean_absolute_difference_as_percent_of_the_mean_size": 19.7, "mean_absolute_difference_in_changes_between_members_as_percent_of_their_mean_size": 14.0}, "LDA against r²SCAN+rVV10": {"on_each_member's_sign": {"agree": 4, "disagree": 0}, "on_each_pair's_order": {"agree": 6, "disagree": 0}, "mean_difference": -0.505, "mean_absolute_difference_as_percent_of_the_mean_size": 17.4, "mean_absolute_difference_in_changes_between_members_as_percent_of_their_mean_size": 29.0}, "HSE06 against r²SCAN+rVV10": {"on_each_member's_sign": {"agree": 4, "disagree": 0}, "on_each_pair's_order": {"agree": 6, "disagree": 0}, "mean_difference": 0.802, "mean_absolute_difference_as_percent_of_the_mean_size": 27.6, "mean_absolute_difference_in_changes_between_members_as_percent_of_their_mean_size": 6.9}}}, {"quantity": "the barrier to uniform reversal by the layered hexagonal structure, in meV per formula unit", "methods_and_checks": ["DFT, from structures that the learned potential PET-MAD proposed. Each semilocal functional has its own relaxations, and any other method is a single point on those of r²SCAN+rVV10. A film is a bulk cell, strained from its own composition's stress-free wurtzite phase. A barrier is its top over the starting state, so it leaves out the larger climb from any lower structure on the way. Barriers have no measured values. The nearest checks against measurements follow, for r²SCAN+rVV10. The steepest slope of a uniform reversal's energy against its polarisation, in stress-free cells, against alloy films' coercive fields: 4.0 times as large on 9 values (mark 50%). This missed our marks. In clamped AlScN it's 6 times. Films switch by nuclei and moving walls. That slope's relative changes, against those of coercive fields: the changes are 39% off; 12 of 14 go the right way. This met our marks."], "members": [{"member": "AlN", "r²SCAN+rVV10": 207.9, "r²SCAN": 215.6, "PBEsol": 172.4, "LDA": 172.4, "HSE06": 204.5}, {"member": "GaN", "r²SCAN+rVV10": 373.6, "r²SCAN": 376.9, "PBEsol": 352.0, "LDA": 366.9, "HSE06": 381.6}, {"member": "Al0.75Sc0.25N", "r²SCAN+rVV10": 111.1, "r²SCAN": 120.6, "PBEsol": 75.9, "LDA": 70.6, "HSE06": 109.3}, {"member": "Al0.67Sc0.33N", "r²SCAN+rVV10": 76.4, "r²SCAN": 86.1, "PBEsol": 45.9, "LDA": 40.1, "HSE06": 75.1}], "agreement": {"margin": 2.0, "all methods": {"on_each_member's_sign": {"agree": 4, "disagree": 0}, "on_each_pair's_order": {"agree": 6, "disagree": 0}}, "r²SCAN against r²SCAN+rVV10": {"on_each_member's_sign": {"agree": 4, "disagree": 0}, "on_each_pair's_order": {"agree": 6, "disagree": 0}, "mean_difference": 7.55, "mean_absolute_difference_as_percent_of_the_mean_size": 3.9, "mean_absolute_difference_in_changes_between_members_as_percent_of_their_mean_size": 2.1}, "PBEsol against r²SCAN+rVV10": {"on_each_member's_sign": {"agree": 4, "disagree": 0}, "on_each_pair's_order": {"agree": 6, "disagree": 0}, "mean_difference": -30.7, "mean_absolute_difference_as_percent_of_the_mean_size": 16.0, "mean_absolute_difference_in_changes_between_members_as_percent_of_their_mean_size": 4.7}, "LDA against r²SCAN+rVV10": {"on_each_member's_sign": {"agree": 4, "disagree": 0}, "on_each_pair's_order": {"agree": 6, "disagree": 0}, "mean_difference": -29.8, "mean_absolute_difference_as_percent_of_the_mean_size": 15.5, "mean_absolute_difference_in_changes_between_members_as_percent_of_their_mean_size": 10.3}, "HSE06 against r²SCAN+rVV10": {"on_each_member's_sign": {"agree": 4, "disagree": 0}, "on_each_pair's_order": {"agree": 6, "disagree": 0}, "mean_difference": 0.375, "mean_absolute_difference_as_percent_of_the_mean_size": 1.9, "mean_absolute_difference_in_changes_between_members_as_percent_of_their_mean_size": 3.5}}}, {"quantity": "the barrier on the lowest free path found, in meV per formula unit", "methods_and_checks": ["DFT, from structures that the learned potential PET-MAD proposed. Each semilocal functional has its own relaxations, and any other method is a single point on those of r²SCAN+rVV10. A film is a bulk cell, strained from its own composition's stress-free wurtzite phase. A barrier is its top over the starting state, so it leaves out the larger climb from any lower structure on the way. On a free path the rows of atoms needn't reverse in step, so its barrier depends on the cell's size. The main method is r²SCAN+rVV10. The other methods have only the saddle that is highest in the main one. Barriers have no measured values. The nearest checks against measurements follow, for r²SCAN+rVV10. The steepest slope of a uniform reversal's energy against its polarisation, in stress-free cells, against alloy films' coercive fields: 4.0 times as large on 9 values (mark 50%). This missed our marks. In clamped AlScN it's 6 times. Films switch by nuclei and moving walls. That slope's relative changes, against those of coercive fields: the changes are 39% off; 12 of 14 go the right way. This met our marks."], "members": [{"member": "AlN", "r²SCAN+rVV10": 62.0, "r²SCAN": 59.7, "PBEsol": 59.7, "LDA": 61.8, "HSE06": 59.7}, {"member": "GaN", "r²SCAN+rVV10": 87.0, "r²SCAN": 82.8, "PBEsol": 81.8, "LDA": 86.9, "HSE06": 81.6}, {"member": "Al0.75Sc0.25N", "r²SCAN+rVV10": 45.4, "r²SCAN": 45.2, "PBEsol": 37.4, "LDA": 37.2, "HSE06": 43.2}, {"member": "Al0.67Sc0.33N", "r²SCAN+rVV10": 32.3, "r²SCAN": 33.5, "PBEsol": 24.6, "LDA": 23.0, "HSE06": 30.9}], "agreement": {"margin": 2.0, "all methods": {"on_each_member's_sign": {"agree": 4, "disagree": 0}, "on_each_pair's_order": {"agree": 6, "disagree": 0}}, "r²SCAN against r²SCAN+rVV10": {"on_each_member's_sign": {"agree": 4, "disagree": 0}, "on_each_pair's_order": {"agree": 6, "disagree": 0}, "mean_difference": -1.37, "mean_absolute_difference_as_percent_of_the_mean_size": 3.5, "mean_absolute_difference_in_changes_between_members_as_percent_of_their_mean_size": 10.1}, "PBEsol against r²SCAN+rVV10": {"on_each_member's_sign": {"agree": 4, "disagree": 0}, "on_each_pair's_order": {"agree": 6, "disagree": 0}, "mean_difference": -5.8, "mean_absolute_difference_as_percent_of_the_mean_size": 10.2, "mean_absolute_difference_in_changes_between_members_as_percent_of_their_mean_size": 10.8}, "LDA against r²SCAN+rVV10": {"on_each_member's_sign": {"agree": 4, "disagree": 0}, "on_each_pair's_order": {"agree": 6, "disagree": 0}, "mean_difference": -4.45, "mean_absolute_difference_as_percent_of_the_mean_size": 7.9, "mean_absolute_difference_in_changes_between_members_as_percent_of_their_mean_size": 19.7}, "HSE06 against r²SCAN+rVV10": {"on_each_member's_sign": {"agree": 4, "disagree": 0}, "on_each_pair's_order": {"agree": 6, "disagree": 0}, "mean_difference": -2.82, "mean_absolute_difference_as_percent_of_the_mean_size": 5.0, "mean_absolute_difference_in_changes_between_members_as_percent_of_their_mean_size": 6.7}}}, {"quantity": "the polarisation that reverses by the layered hexagonal structure, in μC/cm²", "methods_and_checks": ["DFT, from structures that the learned potential PET-MAD proposed. Each semilocal functional has its own relaxations, and any other method is a single point on those of r²SCAN+rVV10. A film is a bulk cell, strained from its own composition's stress-free wurtzite phase. The nearest checks against measurements follow, for r²SCAN+rVV10. The polarisation, against the remanent one of AlScN, AlBN, AlYN, AlGdN, GaScN and ZnMgO films: 7% off on 15 values (mark 10%); the changes are 37% off; 6 of 6 go the right way. This met our marks."], "members": [{"member": "AlN", "r²SCAN+rVV10": 111.9, "r²SCAN": 112.1, "PBEsol": 109.8, "LDA": 111.3}, {"member": "GaN", "r²SCAN+rVV10": 115.2, "r²SCAN": 115.0, "PBEsol": 115.0, "LDA": 117.0}, {"member": "Al0.75Sc0.25N", "r²SCAN+rVV10": 87.9, "r²SCAN": 89.4, "PBEsol": 83.4, "LDA": 82.6}, {"member": "Al0.67Sc0.33N", "r²SCAN+rVV10": 76.8, "r²SCAN": 79.1, "PBEsol": 70.1, "LDA": 67.8}], "agreement": {"margin": 0.3, "all methods": {"on_each_member's_sign": {"agree": 4, "disagree": 0}, "on_each_pair's_order": {"agree": 6, "disagree": 0}}, "r²SCAN against r²SCAN+rVV10": {"on_each_member's_sign": {"agree": 4, "disagree": 0}, "on_each_pair's_order": {"agree": 6, "disagree": 0}, "mean_difference": 0.95, "mean_absolute_difference_as_percent_of_the_mean_size": 1.1, "mean_absolute_difference_in_changes_between_members_as_percent_of_their_mean_size": 6.3}, "PBEsol against r²SCAN+rVV10": {"on_each_member's_sign": {"agree": 4, "disagree": 0}, "on_each_pair's_order": {"agree": 6, "disagree": 0}, "mean_difference": -3.38, "mean_absolute_difference_as_percent_of_the_mean_size": 3.4, "mean_absolute_difference_in_changes_between_members_as_percent_of_their_mean_size": 15.7}, "LDA against r²SCAN+rVV10": {"on_each_member's_sign": {"agree": 4, "disagree": 0}, "on_each_pair's_order": {"agree": 6, "disagree": 0}, "mean_difference": -3.28, "mean_absolute_difference_as_percent_of_the_mean_size": 4.3, "mean_absolute_difference_in_changes_between_members_as_percent_of_their_mean_size": 26.7}}}]}